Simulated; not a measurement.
{"formula": "La3Cu3Sb4", "space_group": "I-43d", "property": "point defect", "of": {"defect": "interstitial H"}, "method": {"name": "r²SCAN supercell at one k-point, searched from several starting structures in PBEsol, corrected for its size, and set against HSE06's band edges", "program": "VASP 6.6.1, with our DFT code for the band edges and the permittivity, and pydefect 0.10.1 for the correction", "known_error": "Hydrogen's levels were 0.07 eV from measured ones on average in eight semiconductors; formation energies were 0.5 eV off for Schottky and Frenkel pairs, nearly all in halides, and a like calculation of neutral oxygen vacancies was 0.8 eV off."}, "notes": ["Charges from +1 to −1 were calculated, in a supercell of 60 atoms whose images lie 9.9 Å apart. There, at one mean-value k-point, away from Γ, VASP relaxed eleven defect structures with PBEsol, and then, with r²SCAN, the best at each charge that the defect held. A relaxation stops, often at its first step in the second functional, once it is predicted to gain under 4 meV more in the first or 8 meV in the second, and that gain is counted. One that runs out of steps may have up to 50 meV left. The size correction (after Kumagai and Oba) uses a static permittivity of 25, from our DFT code's perturbation theory with r²SCAN. That functional gives this crystal a direct gap of only 0.43 eV, so the permittivity is a rough one, from a coarse k-mesh that avoids the points of high symmetry.", "H₂ is taken as no richer than at 1000 K and 1 bar, and all else is at 0 K.", "Only its likeliest places were calculated, so a lower one may have been missed. Only the nearest neighbours are listed, so longer bonds may be left out."], "caution": "Some of these results are doubtful; see the notes after them.", "values": {"host_band_gap_eV": 0.54, "stable_charges": [1, 0], "transition_levels": [{"charges": "+1/0", "above_valence_band_eV": 0.53, "below_conduction_band_eV": 0.01, "kind": "shallow donor"}], "formation_energy_with_fermi_level_at_valence_band_top_eV": {"+1": 1.0, "0": 1.53, "-1": 2.32}, "formation_energy_with_fermi_level_in_mid_gap_eV": 1.27, "growth_for_these_energies": {"favours_the_defect": "most", "chemical_potentials_from_elements_at_0_K_eV": {"H": -0.71}, "in_equilibrium_with": ["H₂ gas at 1000 K and 1 bar"]}}, "structure": {"cell": {"a": 9.888}, "sites": [["La", "12a", 0.375, 0, 0.25], ["Cu", "12b", 0.875, 0, 0.25], ["Sb", "16c", 0.0779, 0.0779, 0.0779]], "relaxed_in": "r²SCAN", "starting_structure": "a calculated one from the Materials Project"}, "ground_state": {"method": "r²SCAN", "program": "our DFT code", "energy_above_hull_meV_per_atom": 0, "magnetic_order": "none"}, "notes_on_the_results": {"notes": ["Aligned by the mean electrostatic potential, HSE06's valence-band top lies 0.15 eV below r²SCAN's, and its conduction-band bottom 0.02 eV below r²SCAN's, whose gap is 0.41 eV with the supercell's settings. These values leave out spin–orbit coupling, which narrows the ground state's gap by 0.10 eV. Unless it is said below, a deep level stays put while those edges move, so its depth changes by that edge's shift.", "The level (+1/0) is shallow: no deeper state of its electron was found by a search that began in PBEsol, and a hydrogen-like model with a calculated band mass of 0.29 free-electron masses binds it by under 0.01 eV. No negative state was found to be stable in the gap (though the crossing (+1/−1) lies only 0.12 eV inside the conduction band).", "At a charge of +1, it has 1 Sb at 1.85 Å.", "At a charge of −1 it or the atoms near it can rearrange, but the best such structure that was found misses being stable by 0.25 eV where it comes nearest: it has 1 Cu at 1.64 Å and 2 La at 2.21 to 2.26 Å.", "Much of the conduction-band bottom lies on La, whose 4f levels r²SCAN misplaces, so the defect's levels are less sure than usual.", "The remaining notes are on the crystal's structure and ground state.", "The ground state's band edges weren't searched for again with spin–orbit coupling, so its gap with that may be too wide.", "In r²SCAN, a gap as narrow as this crystal's is often half the real one, or less."]}, "run_times": {"this_property": ["Our DFT code, r²SCAN single point (20 atoms, 3×3×3 k-mesh): 12 s on 4 vCPUs (Intel Xeon 6975P-C).", "Our DFT code, HSE06 single point with band energies (20 atoms, 32 k-points, bands at 1 k-point): 5.2 min on 16 vCPUs (Intel Xeon).", "Our DFT code, r²SCAN single point with band energies (20 atoms, 4×4×4 k-mesh, bands at 4 k-points): 39 s on 4 vCPUs (Intel Xeon).", "Our DFT code, r²SCAN DFPT permittivity and Born charges with their ground state (20 atoms, 3×3×3 k-mesh): 15 min on 16 vCPUs (Intel Xeon).", "Our DFT code, r²SCAN DFPT Γ-point phonons with their ground state (20 atoms, 3×3×3 k-mesh): 24 min on 16 vCPUs (AMD EPYC).", "pydefect, finite-size charge corrections, 11 runs: 2 to 3 s each on 4 vCPUs (AMD EPYC), summing to 25 s.", "Its runs, timed or not, include those on the perfect crystal, and any on an element, but not those behind its hull of competing phases."]}}